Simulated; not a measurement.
{"formula": "Ta2CuAu", "space_group": "Pmm2", "property": "electric field gradients and quadrupole couplings", "method": {"name": "r²SCAN", "program": "dft", "known_error": "These runs use's own PAW data, which differ from the ground state's."}, "notes": ["The gradients are for atoms at rest. Vzz is the tensor's principal value of largest size. A coupling is the size of eQVzz/h, for the isotope's tabulated quadrupole moment Q (Stone, IAEA, INDC(NDS)-0833, 2021). A site's number counts its element's sites in the structure's order.", "Spin–orbit coupling is left out, which can move the gradients at and beside Ta and Au. In our tests it moved some heavy elements' by next to nothing, and Bi's in Bi₂Se₃ by over half."], "caution": "Some of these results are doubtful; see the notes after them.", "structure": {"cell": {"a": 3.045, "b": 3.613, "c": 5.921}, "sites": [["Ta", "1a", 0, 0, 0], ["Ta", "1d", 0.5, 0.5, 0.2691], ["Cu", "1a", 0, 0, 0.5037], ["Au", "1d", 0.5, 0.5, 0.7352]], "relaxed_in": "r²SCAN", "starting_structure": "a calculated one from the Alexandria database"}, "values": {"sites": {"Ta1": {"Vzz_1e21_V_per_m2": 9.74, "asymmetry": 0.71, "isotope": "181Ta", "quadrupole_coupling_size_MHz": 747, "highest_NQR_line_MHz": 151}, "Ta2": {"Vzz_1e21_V_per_m2": 7.83, "asymmetry": 0.91, "isotope": "181Ta", "quadrupole_coupling_size_MHz": 600, "highest_NQR_line_MHz": 117}, "Cu": {"Vzz_1e21_V_per_m2": -1.36, "asymmetry": 0.89, "isotope": "63Cu", "quadrupole_coupling_size_MHz": 7.22, "highest_NQR_line_MHz": 4.06}, "Au": {"Vzz_1e21_V_per_m2": 9.38, "asymmetry": 0.29, "Vzz_axis": "along a (towards a neighbouring Au)", "isotope": "197Au", "quadrupole_coupling_size_MHz": 124, "highest_NQR_line_MHz": 62.9}}}, "ground_state": {"method": "r²SCAN", "program": "dft", "energy_above_hull_meV_per_atom": 78, "magnetic_order": "none"}, "notes_on_the_results": {"notes": ["By Löwdin's projections in the DFT code, Au's d orbitals hold 9.53 electrons, and dxy + dx²−y² − (dxz + dyz)/2 − dz² is −0.06, with z along the axis of Vzz. These counts move charge from anions to cations, so they compare only between sites with like neighbours, and to about 0.03 electron. A positive imbalance makes Vzz more positive, but uneven p orbitals, which aren't counted, often outweigh it.", "The gradient at Au is less sure than the known error says. Those of linear gold(I) were 11 to 38% too small, and those of square-planar gold(III) up to 1.9 mm/s off, most of all where the measured one is near zero.", "At Ta1, Ta2 and Cu, a coarser mesh of k-points may change the gradient by up to a quarter, or by 0.04 × 10²¹ V/m² where it is small.", "Where the asymmetry is near 1, Vzz's sign and axis say little."]}, "run_times": {"this_property": ["r²SCAN single point with electric field gradients (4 atoms, 14,872 k-points): 71 s on 16 vCPUs (Intel Xeon).", "r²SCAN single point with electric field gradients on a coarser k-mesh as a check (4 atoms, 6,000 k-points): 5.6 min on 4 vCPUs (Intel Xeon).", "r²SCAN single point (4 atoms, 3,120 k-points): 46 s on 4 vCPUs (Intel Xeon).", "Together these used 45 vCPU-minutes."]}}